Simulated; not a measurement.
{"formula": "Ru(CO)6(BF4)2", "space_group": "I4/m", "property": "refractive index and optical absorption", "method": {"name": "r²SCAN+rVV10 by independent particles, moved to HSE06's gap, without excitons, local fields, phonons or spin–orbit coupling", "program": "dft", "known_error": "In our tests on three crystals of molecules or rare-gas atoms the refractive index was 6 to 9% too high, partly because their relaxed cells are denser than the measured ones."}, "notes": ["If this gap lies between the filled and the empty d levels of Ru, excitations within that shell can absorb light far below it.", "The onsets rest on HSE06's gap, which is too narrow in such crystals, and leave out excitons, which lower a real edge and so take back much of that error, or reverse it. In our two tests, that gap lay 0.3 and 0.4 eV above the measured edge of absorption.", "Coordinates of k are in the reciprocal axes of the conventional cell.", "The remaining notes are on the crystal's structure and ground state.", "In a crystal of molecules, the gap in r²SCAN+rVV10 was typically 35 to 45% narrower than by G₀W₀ in our tests."], "structure": {"cell": {"a": 7.291, "c": 10.818}, "sites": [["Ru", "2a", 0, 0, 0], ["B", "4d", 0, 0.5, 0.25], ["C", "4e", 0, 0, 0.1855], ["C", "8h", 0.1502, 0.2299, 0], ["O", "4e", 0, 0, 0.2892], ["O", "8h", 0.2354, 0.358, 0], ["F", "16i", 0.0851, 0.6322, 0.1755]], "relaxed_in": "r²SCAN+rVV10", "starting_structure": "a calculated one from the Materials Cloud three-dimensional crystals database, as copied in the data set Massive Atomic Diversity"}, "values": {"refractive_index_at_long_wavelengths": 1.6, "electronic_permittivity": 2.57, "refractive_index_at_589_nm": 1.62, "birefringence_at_long_wavelengths": 0.001, "birefringence_at_589_nm": 0.001, "abbe_number": 47, "onset_of_direct_absorption_at_1_per_μm_eV": 7.17, "onset_above_band_gap_eV": 0.0, "onset_of_direct_absorption_at_10_per_μm_eV": 7.2, "direct_absorption_at_589_nm_per_μm": 0, "efficiency_of_an_ideal_solar_cell_0.5_μm_thick_by_direct_absorption_percent": 0.0}, "ground_state": {"method": "r²SCAN+rVV10", "program": "dft", "energy_above_hull_meV_per_atom": 47, "magnetic_order": "none"}, "notes_on_the_results": {"notes": ["Every transition is moved up by 1.40 eV, which makes the least direct gap 7.17 eV, as in HSE06. That is also its band gap.", "The transition across r²SCAN+rVV10's least direct gap, at the zone-boundary point k = (0.5, 0, 0.5), is weak: its Kane energy 2|p|²/m is 0.52 eV, as a mean over polarisations (0.61 across c and 0.34 along c). The first transition at that point whose mean Kane energy is 1 eV or more lies 0.35 eV higher. But absorption is strong just above that gap, so the transition across the least direct gap doesn't describe the edge.", "Up to 14 eV, the mean ε₂, smoothed by 0.1 eV, has 8 peaks, of which the lowest in energy and the most prominent are 6.9 at 7.7 eV, 5.2 at 8.1 eV, 6.2 at 10.6 eV and 3.9 at 11.2 eV."]}, "run_times": {"this_property": ["HSE06 single point with band energies (23 atoms, 16 k-points, bands at 3 k-points): 14 s on 16 vCPUs (AMD EPYC).", "r²SCAN+rVV10 single point with independent-particle optics (23 atoms, 4×4×4 k-mesh, 143 bands, k·p interpolation between the k-points): 58 s on 4 vCPUs (Intel Xeon).", "r²SCAN+rVV10 single point with independent-particle optics (23 atoms, 4×4×4 k-mesh, 1 k-point for the optics, 50 empty bands): 46 s on 4 vCPUs (Intel Xeon).", "Together these used 11 vCPU-minutes."]}}